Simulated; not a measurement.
{"material": "amorphous Ga₀.₈Nb₀.₂O₁.₇ on monolayer MoS₂", "family": "amorphous insulators on monolayer channels", "design": {"channel": "MoS2", "host": "Ga", "guest": "Nb", "share": 0.2, "nitrogen": 0}, "what": "one periodic stack of amorphous Ga₀.₈Nb₀.₂O₁.₇ and monolayer MoS₂, with two interfaces", "formula": "Ga40Mo12Nb10H8O89S24", "method": "A stack is periodic, with one perfect trigonal prismatic sheet of 12 formula units between the two faces of a film of the insulator. The film was melted and quenched alone by the learned potential PET-MAD, with every mass set to 25 u, and four hydrogens on each face, which extra anions balance (two H₂O in an oxide). Restraints kept it within 21 Å, the anions apart, and each hydrogen on an anion near its face. That potential, with D3's dispersion, laid the sheet on the film and set the stack's height. Then r²SCAN+rVV10 relaxed its atoms for up to about eight steps at Γ, and r²SCAN at one other k-point lined up the sheet and the film's middle by the potentials at their atoms. The insulator's edges are medians over 6 cells of the glass alone, which PET-MAD quenched and r²SCAN relaxed. They are from PBE0 with 1/ε∞ of exact exchange, in one snapshot of PET-MAD's zero-point and 300 K vibrations. The sheet is cut from the 2H crystal, as r²SCAN+rVV10 relaxes that. Its edges are the free sheet's in HSE06, each moved as spin–orbit coupling moves r²SCAN's. The code is our DFT code, but for the crystal, the spin–orbit shifts and the glass's ε∞, which are VASP's.", "check_against_measurements": {"summary": "This method failed its check, against 20 barriers for holes by photoemission on MoS₂ and WS₂ of one or more layers. A change of insulator was 1.31 eV off (root mean square), where 0.5 was allowed and predicting no change gives 1.28. The values were 1.0 eV off, and the worst, one each of TiO₂ and ZnO, 2.5 eV. Three changes of channel on silica were 0.95 eV off, against 0.57. Six conduction edges by internal photoemission were from 0.4 eV too low to 1.4 eV too high. These figures are from before hydrogen was tethered to the anions in the melt. The channel's gap, which the barrier for electrons subtracts, is unchecked, as are the density, the permittivity and the bonds.", "properties": {}}, "caveats": ["The barriers rest on the dipoles of the film's faces, which the potential and the assumed amount of hydrogen set, and the standard errors leave that out. The potential feels no long-range field, and nothing keeps a film unpolarised. So a stack's barriers are for the film's middle, between faces whose own can differ by 2 eV. An insulator that is grown on a sheet may meet it quite differently, and its screening of the sheet's gap isn't included.", "A stack has a gap if r²SCAN gives it over 0.3 eV at its one k-point. The others are averaged in, and the mean is unsound if they are the majority.", "By our own rule, a cell is partly crystallised if its cations' strongest Bragg peak is over half a perfect crystal's. Glassy ones have 0.15 to 0.4 of it, and some lie between.", "The hybrid's gaps of these glasses can miss those of real films by about 2 eV either way. Silica's is 9.9 eV against a measured 8.9 (Afanas'ev and Stesmans, 2000).", "The quick quench leaves defects in some films, such as molecules of water, or silicon with under four anions."], "this_stack": {"electron_barrier_ev": 0.768, "hole_barrier_ev": 2.551, "r2scan_gap_at_one_k_point_ev": 2.127}, "mean_of_all_stacks": {"electron_barrier_ev": 0.733, "hole_barrier_ev": 2.585, "percent_with_a_gap": 100.0}, "partly_crystallised": false, "strongest_bragg_peak_of_the_cations": 0.247, "closest_pair_across_without_hydrogen": {"atoms": "S–O", "angstrom": 2.88}, "hydrogens_on_no_anion": 0, "oxygens_with_two_or_more_hydrogens": 1, "quench_ps": 15.3, "structure_from_learned_potential": {"lattice_angstrom": [[11.0, 0.0, 0.0], [-5.5, 9.526, 0.0], [0.0, 0.0, 26.092]], "sites_fractional": [["Mo", 0.1356, 0.666, 0.0609], ["S", 0.8007, 0.3305, 0.0021], ["S", 0.8009, 0.3316, 0.1205], ["Mo", 0.3025, 0.9987, 0.0602], ["S", 0.9689, 0.665, 0.0012], ["S", 0.9685, 0.6664, 0.1201], ["Mo", 0.1346, 0.165, 0.0601], ["S", 0.8015, 0.8322, 0.0009], ["S", 0.8027, 0.8327, 0.1203], ["Mo", 0.3028, 0.5007, 0.0602], ["S", 0.9673, 0.1656, 0.0011], ["S", 0.9688, 0.165, 0.1202], ["Mo", 0.4692, 0.8324, 0.0607], ["S", 0.1354, 0.4998, 0.0017], ["S", 0.136, 0.4998, 0.1204], ["Mo", 0.4686, 0.3318, 0.0604], ["S", 0.1351, 0.9983, 0.0006], ["S", 0.1354, 0.9991, 0.1197], ["Mo", 0.6356, 0.6663, 0.0609], ["S", 0.302, 0.3327, 0.0006], ["S", 0.3014, 0.3334, 0.1189], ["Mo", 0.8013, 0.9981, 0.0607], ["S", 0.4701, 0.6668, 0.0009], ["S", 0.4691, 0.6661, 0.1204], ["Mo", 0.6339, 0.1638, 0.0608], ["S", 0.3021, 0.8311, 0.0011], ["S", 0.3026, 0.8331, 0.1202], ["Mo", 0.8012, 0.4986, 0.0609], ["S", 0.4692, 0.1654, 0.0006], ["S", 0.4684, 0.1655, 0.12], ["Mo", 0.9681, 0.832, 0.0602], ["S", 0.6347, 0.4999, 0.0014], ["S", 0.6343, 0.4987, 0.1204], ["Mo", 0.9685, 0.332, 0.061], ["S", 0.6352, 0.9984, 0.0011], ["S", 0.6354, 0.9987, 0.1204], ["Ga", 0.0619, 0.8117, 0.3527], ["Ga", 0.7516, 0.1375, 0.5293], ["O", 0.6777, 0.1703, 0.3391], ["O", 0.0338, 0.3074, 0.6335], ["O", 0.6676, 0.6968, 0.4358], ["O", 0.8862, 0.9701, 0.4691], ["O", 0.8246, 0.5942, 0.4786], ["Nb", 0.2541, 0.4191, 0.6412], ["O", 0.1881, 0.2069, 0.4942], ["O", 0.2078, 0.8396, 0.3979], ["Ga", 0.7329, 0.5656, 0.3253], ["O", 0.9708, 0.3757, 0.9086], ["O", 0.2638, 0.7809, 0.5322], ["O", 0.8005, 0.9349, 0.794], ["O", 0.802, 0.2973, 0.5663], ["O", 0.2602, 0.0013, 0.587], ["O", 0.5162, 0.7454, 0.5092], ["O", 0.9707, 0.5595, 0.6264], ["O", 0.6537, 0.4434, 0.383], ["Nb", 0.9912, 0.6993, 0.6702], ["Nb", 0.9505, 0.4206, 0.7499], ["O", 0.1662, 0.6612, 0.8555], ["O", 0.866, 0.423, 0.8103], ["Ga", 0.3216, 0.0195, 0.4241], ["Ga", 0.8196, 0.4593, 0.5268], ["O", 0.7019, 0.0976, 0.6548], ["O", 0.3826, 0.5699, 0.6857], ["O", 0.2101, 0.5136, 0.5872], ["O", 0.5822, 0.3397, 0.6862], ["O", 0.0295, 0.2156, 0.4004], ["O", 0.2184, 0.6049, 0.347], ["O", 0.7156, 0.9671, 0.3789], ["Ga", 0.2578, 0.2404, 0.7536], ["O", 0.6767, 0.9463, 0.2535], ["Nb", 0.8894, 0.8017, 0.4677], ["Ga", 0.6408, 0.093, 0.8163], ["O", 0.3602, 0.4204, 0.7825], ["O", 0.63, 0.4426, 0.8005], ["Ga", 0.5031, 0.2696, 0.8304], ["O", 0.0777, 0.105, 0.7745], ["O", 0.3548, 0.9415, 0.8787], ["Ga", 0.1935, 0.5914, 0.5253], ["O", 0.1837, 0.8036, 0.6632], ["O", 0.5795, 0.1283, 0.7566], ["O", 0.7163, 0.7184, 0.318], ["O", 0.4293, 0.9229, 0.3299], ["O", 0.5599, 0.8393, 0.7176], ["O", 0.1265, 0.5566, 0.7241], ["O", 0.9187, 0.0272, 0.668], ["Ga", 0.2818, 0.8492, 0.6021], ["Ga", 0.5685, 0.9163, 0.6531], ["O", 0.4916, 0.4637, 0.4808], ["Nb", 0.3265, 0.8044, 0.8284], ["O", 0.4837, 0.0573, 0.2453], ["O", 0.9765, 0.8326, 0.7293], ["O", 0.0595, 0.871, 0.4991], ["O", 0.9273, 0.6253, 0.3305], ["O", 0.8353, 0.3358, 0.6894], ["Ga", 0.3424, 0.1345, 0.6368], ["Nb", 0.1976, 0.2412, 0.426], ["O", 0.3665, 0.1694, 0.7835], ["Ga", 0.6819, 0.4968, 0.7324], ["Ga", 0.5792, 0.2693, 0.3478], ["Ga", 0.8885, 0.1812, 0.6769], ["O", 0.6557, 0.5793, 0.6722], ["Ga", 0.9818, 0.4154, 0.5955], ["O", 0.8027, 0.0336, 0.5669], ["O", 0.4088, 0.3267, 0.8745], ["O", 0.2808, 0.4939, 0.893], ["O", 0.103, 0.4062, 0.801], ["O", 0.875, 0.5648, 0.7273], ["O", 0.8923, 0.7295, 0.8364], ["O", 0.1478, 0.8971, 0.294], ["Ga", 0.2605, 0.5128, 0.7526], ["Ga", 0.6104, 0.0611, 0.4049], ["O", 0.2153, 0.098, 0.3998], ["O", 0.905, 0.2143, 0.7474], ["Ga", 0.6502, 0.4709, 0.451], ["Ga", 0.3325, 0.0073, 0.2933], ["O", 0.764, 0.4679, 0.9014], ["Ga", 0.9352, 0.1289, 0.805], ["O", 0.1899, 0.3319, 0.708], ["Ga", 0.6004, 0.8102, 0.785], ["Ga", 0.4366, 0.3378, 0.2731], ["Nb", 0.5734, 0.4383, 0.6161], ["O", 0.0051, 0.4982, 0.5274], ["O", 0.0332, 0.1583, 0.8748], ["O", 0.0606, 0.0582, 0.5764], ["O", 0.8113, 0.1613, 0.8448], ["O", 0.5424, 0.9044, 0.8291], ["O", 0.5563, 0.0457, 0.5325], ["Nb", 0.8846, 0.9357, 0.5956], ["Nb", 0.4542, 0.5936, 0.4513], ["O", 0.757, 0.1414, 0.4569], ["Ga", 0.3259, 0.5261, 0.3392], ["Ga", 0.4457, 0.869, 0.5068], ["O", 0.6052, 0.2032, 0.8635], ["Ga", 0.3764, 0.0415, 0.7389], ["O", 0.5969, 0.6233, 0.87], ["O", 0.3694, 0.4533, 0.2878], ["O", 0.2764, 0.561, 0.4709], ["Ga", 0.5825, 0.6919, 0.69], ["O", 0.2864, 0.8702, 0.7703], ["O", 0.4701, 0.6878, 0.3814], ["Ga", 0.639, 0.2048, 0.6893], ["O", 0.4426, 0.0603, 0.6721], ["O", 0.5021, 0.2462, 0.5893], ["Ga", 0.8561, 0.8036, 0.7824], ["O", 0.6607, 0.6834, 0.7578], ["O", 0.3361, 0.4247, 0.4], ["O", 0.2352, 0.0992, 0.6986], ["O", 0.7837, 0.7821, 0.5448], ["Ga", 0.3323, 0.7753, 0.3767], ["O", 0.356, 0.236, 0.2158], ["O", 0.4009, 0.1867, 0.3183], ["Ga", 0.6001, 0.0222, 0.2922], ["O", 0.9331, 0.7991, 0.6299], ["Ga", 0.5999, 0.7205, 0.566], ["Ga", 0.1789, 0.0432, 0.529], ["O", 0.6534, 0.3307, 0.4905], ["O", 0.6589, 0.8106, 0.6299], ["O", 0.4882, 0.5407, 0.5902], ["O", 0.4347, 0.8305, 0.6067], ["Ga", 0.8101, 0.3273, 0.8731], ["O", 0.9362, 0.8167, 0.398], ["O", 0.3892, 0.6618, 0.8008], ["O", 0.3309, 0.3052, 0.6273], ["Ga", 0.8631, 0.0781, 0.4236], ["Ga", 0.7355, 0.576, 0.8527], ["O", 0.3403, 0.0782, 0.4919], ["Ga", 0.5087, 0.1841, 0.524], ["O", 0.7285, 0.5065, 0.5785], ["O", 0.4496, 0.8955, 0.4354], ["Ga", 0.0422, 0.0122, 0.7104], ["O", 0.6291, 0.4058, 0.2872], ["Ga", 0.1147, 0.4769, 0.8663], ["Ga", 0.6711, 0.7823, 0.373], ["O", 0.5053, 0.1519, 0.4088], ["Nb", 0.4147, 0.4902, 0.8526], ["H", 0.7074, 0.8894, 0.2713], ["H", 0.2732, 0.2422, 0.2094], ["H", 0.4659, 0.0093, 0.2128], ["H", 0.9659, 0.5683, 0.319], ["H", 0.0073, 0.2158, 0.8961], ["H", 0.8395, 0.5303, 0.924], ["H", 0.1324, 0.1918, 0.8786], ["H", 0.4401, 0.0224, 0.8909]]}, "structure_after_r2scan": {"lattice_angstrom": [[11.0, 0.0, 0.0], [-5.5, 9.526, 0.0], [0.0, 0.0, 26.092]], "sites_fractional": [["Mo", 0.1191, 0.657, 0.0622], ["S", 0.7857, 0.323, 0.0025], ["S", 0.7848, 0.3225, 0.1216], ["Mo", 0.2849, 0.9895, 0.0613], ["S", 0.9522, 0.6566, 0.0022], ["S", 0.9515, 0.6571, 0.1218], ["Mo", 0.1184, 0.1566, 0.0615], ["S", 0.7852, 0.823, 0.0018], ["S", 0.7861, 0.8244, 0.1218], ["Mo", 0.2859, 0.4908, 0.0621], ["S", 0.952, 0.1576, 0.0019], ["S", 0.9519, 0.1563, 0.1215], ["Mo", 0.4523, 0.8237, 0.0618], ["S", 0.1205, 0.4915, 0.0028], ["S", 0.1192, 0.4907, 0.1222], ["Mo", 0.452, 0.3234, 0.0617], ["S", 0.1184, 0.9902, 0.0015], ["S", 0.1192, 0.9904, 0.1215], ["Mo", 0.6191, 0.6573, 0.0622], ["S", 0.2852, 0.3239, 0.0018], ["S", 0.2851, 0.3233, 0.1212], ["Mo", 0.7853, 0.9899, 0.0615], ["S", 0.4527, 0.657, 0.0021], ["S", 0.4525, 0.6577, 0.1221], ["Mo", 0.6187, 0.1558, 0.0612], ["S", 0.2852, 0.8225, 0.0019], ["S", 0.2859, 0.8242, 0.1217], ["Mo", 0.7846, 0.4897, 0.0621], ["S", 0.4519, 0.1566, 0.0014], ["S", 0.4527, 0.1558, 0.1206], ["Mo", 0.9521, 0.824, 0.0617], ["S", 0.6181, 0.4907, 0.0024], ["S", 0.6179, 0.4895, 0.1221], ["Mo", 0.953, 0.3241, 0.062], ["S", 0.6184, 0.9892, 0.0014], ["S", 0.6193, 0.9902, 0.1214], ["Ga", 0.0641, 0.8204, 0.3528], ["Ga", 0.7534, 0.1369, 0.5291], ["O", 0.6805, 0.1718, 0.3391], ["O", 0.0375, 0.3072, 0.6333], ["O", 0.6755, 0.7037, 0.4363], ["O", 0.8938, 0.9758, 0.4698], ["O", 0.8286, 0.5971, 0.4793], ["Nb", 0.2575, 0.4184, 0.6411], ["O", 0.1982, 0.2164, 0.4964], ["O", 0.2141, 0.85, 0.3964], ["Ga", 0.7419, 0.5678, 0.3241], ["O", 0.9719, 0.3722, 0.9084], ["O", 0.268, 0.7818, 0.5313], ["O", 0.8036, 0.9343, 0.7932], ["O", 0.8072, 0.2977, 0.566], ["O", 0.2629, 0.0016, 0.5866], ["O", 0.5203, 0.7479, 0.5088], ["O", 0.9699, 0.5573, 0.6255], ["O", 0.6659, 0.4484, 0.3829], ["Nb", 0.9928, 0.6985, 0.669], ["Nb", 0.9546, 0.4202, 0.75], ["O", 0.1687, 0.6605, 0.8543], ["O", 0.8692, 0.4202, 0.8102], ["Ga", 0.3242, 0.0302, 0.4225], ["Ga", 0.8238, 0.46, 0.5266], ["O", 0.7049, 0.0959, 0.6544], ["O", 0.3872, 0.5677, 0.6858], ["O", 0.2114, 0.5136, 0.5867], ["O", 0.5847, 0.3384, 0.6857], ["O", 0.0345, 0.2275, 0.4035], ["O", 0.2293, 0.6139, 0.3451], ["O", 0.7257, 0.971, 0.3786], ["Ga", 0.2618, 0.2396, 0.7535], ["O", 0.679, 0.9548, 0.2527], ["Nb", 0.8924, 0.8045, 0.4691], ["Ga", 0.6427, 0.0913, 0.816], ["O", 0.363, 0.4199, 0.7816], ["O", 0.6342, 0.4416, 0.7999], ["Ga", 0.5056, 0.2697, 0.8301], ["O", 0.081, 0.1046, 0.7742], ["O", 0.357, 0.9462, 0.876], ["Ga", 0.1985, 0.5923, 0.5244], ["O", 0.1849, 0.8002, 0.6617], ["O", 0.5821, 0.1256, 0.7558], ["O", 0.7254, 0.7206, 0.3175], ["O", 0.4297, 0.9299, 0.3265], ["O", 0.5619, 0.8368, 0.7175], ["O", 0.1313, 0.552, 0.7225], ["O", 0.9201, 0.0262, 0.6679], ["Ga", 0.2863, 0.8501, 0.6012], ["Ga", 0.5716, 0.9146, 0.6532], ["O", 0.4967, 0.4684, 0.4786], ["Nb", 0.329, 0.805, 0.8279], ["O", 0.4803, 0.0657, 0.2445], ["O", 0.9776, 0.8319, 0.7277], ["O", 0.0628, 0.8738, 0.5004], ["O", 0.9367, 0.6329, 0.3288], ["O", 0.8375, 0.3339, 0.6896], ["Ga", 0.3459, 0.1343, 0.6364], ["Nb", 0.2022, 0.2517, 0.4282], ["O", 0.3711, 0.169, 0.7826], ["Ga", 0.6866, 0.4956, 0.7319], ["Ga", 0.5857, 0.2724, 0.3496], ["Ga", 0.8916, 0.1821, 0.6765], ["O", 0.6621, 0.5799, 0.6717], ["Ga", 0.9886, 0.417, 0.5944], ["O", 0.8048, 0.0332, 0.5667], ["O", 0.4093, 0.3271, 0.8726], ["O", 0.2842, 0.4967, 0.8933], ["O", 0.1059, 0.4057, 0.801], ["O", 0.8804, 0.5642, 0.7268], ["O", 0.895, 0.7281, 0.8351], ["O", 0.1483, 0.9124, 0.2951], ["Ga", 0.2642, 0.5117, 0.7527], ["Ga", 0.6153, 0.0615, 0.404], ["O", 0.2137, 0.1055, 0.4014], ["O", 0.9103, 0.2147, 0.747], ["Ga", 0.6559, 0.4738, 0.4508], ["Ga", 0.3327, 0.0214, 0.2918], ["O", 0.7661, 0.4671, 0.9007], ["Ga", 0.938, 0.1282, 0.8049], ["O", 0.1921, 0.3273, 0.7068], ["Ga", 0.6032, 0.8095, 0.7849], ["Ga", 0.4406, 0.3405, 0.2761], ["Nb", 0.5758, 0.4375, 0.6157], ["O", 0.0097, 0.4997, 0.526], ["O", 0.033, 0.1558, 0.875], ["O", 0.0645, 0.0608, 0.5765], ["O", 0.8132, 0.1591, 0.8445], ["O", 0.544, 0.9026, 0.8291], ["O", 0.5582, 0.0457, 0.5313], ["Nb", 0.8885, 0.9369, 0.5956], ["Nb", 0.462, 0.6009, 0.4496], ["O", 0.7594, 0.1419, 0.4569], ["Ga", 0.3362, 0.5337, 0.3383], ["Ga", 0.4483, 0.8703, 0.5045], ["O", 0.6075, 0.2019, 0.8628], ["Ga", 0.3791, 0.0399, 0.7383], ["O", 0.5994, 0.6224, 0.8693], ["O", 0.3744, 0.4576, 0.2861], ["O", 0.2815, 0.5621, 0.47], ["Ga", 0.5868, 0.6908, 0.6899], ["O", 0.2893, 0.8681, 0.769], ["O", 0.4812, 0.6894, 0.3794], ["Ga", 0.6416, 0.2031, 0.6888], ["O", 0.4455, 0.0589, 0.6714], ["O", 0.5053, 0.2458, 0.5887], ["Ga", 0.8588, 0.8026, 0.7814], ["O", 0.6634, 0.6826, 0.7576], ["O", 0.3415, 0.4294, 0.3985], ["O", 0.2379, 0.0965, 0.6982], ["O", 0.7861, 0.7828, 0.5443], ["Ga", 0.337, 0.7852, 0.3741], ["O", 0.3652, 0.2153, 0.2232], ["O", 0.4041, 0.1954, 0.3239], ["Ga", 0.5982, 0.0306, 0.2889], ["O", 0.9369, 0.7998, 0.6281], ["Ga", 0.6023, 0.721, 0.5657], ["Ga", 0.1837, 0.0473, 0.529], ["O", 0.6571, 0.3329, 0.4904], ["O", 0.6624, 0.8099, 0.6297], ["O", 0.4912, 0.5406, 0.5897], ["O", 0.4383, 0.8305, 0.6064], ["Ga", 0.8114, 0.3248, 0.8733], ["O", 0.9371, 0.8183, 0.3988], ["O", 0.3918, 0.6595, 0.8013], ["O", 0.3353, 0.3051, 0.6272], ["Ga", 0.8691, 0.0824, 0.4241], ["Ga", 0.7382, 0.5754, 0.8523], ["O", 0.343, 0.0793, 0.4913], ["Ga", 0.5121, 0.185, 0.523], ["O", 0.7297, 0.5058, 0.5777], ["O", 0.4567, 0.8924, 0.4329], ["Ga", 0.0455, 0.013, 0.7101], ["O", 0.6339, 0.4066, 0.2871], ["Ga", 0.1164, 0.4763, 0.8666], ["Ga", 0.6833, 0.787, 0.3725], ["O", 0.5112, 0.1539, 0.4103], ["Nb", 0.4163, 0.4925, 0.8522], ["H", 0.7257, 0.914, 0.2714], ["H", 0.2871, 0.2195, 0.209], ["H", 0.4923, 0.1384, 0.2207], ["H", 0.979, 0.5814, 0.3149], ["H", 0.006, 0.2114, 0.8969], ["H", 0.8392, 0.5286, 0.9246], ["H", 0.1291, 0.1798, 0.8811], ["H", 0.4411, 0.024, 0.8906]]}, "definitions": "The barrier for holes is the channel's valence edge less the insulator's, and that for electrons is the insulator's conduction edge less the channel's. By our own rule, the glass's valence edge passes over one filled level for every 20 anions, which in oxides usually puts it 0.2 to 0.7 eV under the highest, and with nitrogen can put it further. Its conduction edge passes over up to as many empty levels that are spread over fewer than ten atoms.", "run_times": ["r²SCAN and HSE06 on the channel in our DFT code, 2 runs (3 to 12 atoms): 8 to 30 s each on 16 vCPUs (AMD EPYC, Intel Xeon).", "melt, quench and vibrations of the glass with PET-MAD, 6 runs (119 atoms): 2,538 to 2,994 s each on 4 vCPUs (AMD EPYC).", "r²SCAN relaxation of the glass in our DFT code, 6 runs (119 atoms): 226 to 784 s each on 16 vCPUs (AMD EPYC).", "levels of the glass in our DFT code, once with HSE06 and twice with dielectric-dependent PBE0, 6 runs (119 atoms): 378 to 863 s each on 16 vCPUs (AMD EPYC, Intel Xeon).", "melt and quench of the film with PET-MAD, 16 runs (147 atoms): 2,465 to 3,676 s each on 4 vCPUs (AMD EPYC).", "relaxation of the sheet on the film with PET-MAD and D3, 16 runs (183 atoms): 520 to 2,591 s each on 4 vCPUs (AMD EPYC).", "r²SCAN+rVV10 relaxation of the stack in our DFT code, 16 runs (183 atoms): 68 to 281 s each on 16 vCPUs (AMD EPYC, Intel Xeon)."]}